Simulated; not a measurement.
{"formula": "Ti2Pd3Cu3", "space_group": "R32", "property": "orbital make-up of the electronic states", "method": {"name": "r²SCAN, with Löwdin's projections of the states", "program": "our DFT code", "known_error": "In our tests on 61 crystals, our DFT code and VASP agreed within 0.05 eV on a centre and 1 point on a share nine times in ten, but another choice of orbitals often changes a share by 10 to 60% of itself, and typically moves a centre by 0.1 eV, or by 0.3 for an early metal's d and 0.7 for a metal's p."}, "notes": ["Our DFT code projects the states on free atoms' orbitals, made orthogonal by Löwdin's method, and our own script averages over energy, so counts and shares are approximate.", "A shell's centre is the mean energy of the middle 80% of its filled states, over all its element's atoms, and its marks are the means around their 10% and 90% points. Its count includes its share of the bonds, so a formally empty shell has one too.", "Energies are from the Fermi level, and states are counted down to −12 eV, or −17 for Ti 3d. A shell may have gaps between its marks, so its centre is a mean and needn't be a level. Weight in a distant band can pull a mark far out, and the centre too.", "Densities of states are of both spins, and are converged to about 5%, except beside narrow peaks and in dips. Those at the Fermi level are averaged over about 0.1 eV, so beside a steep edge they take in its tail.", "The rest of the states lies in shells that aren't named, such as most elements' outer s, or in no orbital, as between the atoms. Most metals' empty p shells aren't projected on, so their neighbours' counts and shares take in part of that weight."], "values": {"filled_shells": {"Ti 3d": {"electrons_per_atom": 2.9, "centre_eV": -2.04, "lower_mark_eV": -4.8, "upper_mark_eV": -0.2}, "Pd 4d": {"electrons_per_atom": 9.3, "centre_eV": -3.41, "lower_mark_eV": -5.0, "upper_mark_eV": -1.6}, "Cu 3d": {"electrons_per_atom": 9.7, "centre_eV": -2.92, "lower_mark_eV": -4.4, "upper_mark_eV": -1.8}}, "states_at_the_fermi_level_per_eV_per_atom": 0.49, "mean_states_per_eV_per_atom_in_ranges_from_the_fermi_level": {"−1.5 to 0 eV": 0.62, "−0.3 to 0 eV": 0.81, "0 to 0.3 eV": 0.26, "0 to 1.5 eV": 0.62}, "shares_at_the_fermi_level_percent": {"Ti 3d": 50, "Pd 4d": 17, "Cu 3d": 7, "the rest": 26}, "states_at_the_fermi_level_per_eV_per_atom_of_its_element": {"Ti 3d": 0.99, "Pd 4d": 0.22, "Cu 3d": 0.096}}, "structure": {"cell": {"a": 6.885, "c": 8.159}, "sites": [["Ti", "6c", 0, 0, 0.2558], ["Pd", "9d", 0.7405, 0, 0], ["Cu", "9e", 0.2673, 0, 0.5]], "relaxed_in": "r²SCAN", "starting_structure": "a calculated one from the Alexandria database"}, "ground_state": {"method": "r²SCAN", "program": "our DFT code", "energy_above_hull_meV_per_atom": 47, "magnetic_order": "none"}, "notes_on_the_results": {"notes": ["Within 1.5 eV of the Fermi level the density of states, per eV and atom and averaged over about 0.1 eV, is highest (2.44) at the upper end of that range. Within 1.5 eV of the Fermi level it is lowest (0.048) at +0.70 eV."]}, "run_times": {"this_property": ["Our DFT code, r²SCAN single point with density of states (8 atoms, 8×8×8 k-mesh, 14×14×14 k-mesh for the density of states): 53 s on 16 vCPUs (Intel Xeon)."]}}